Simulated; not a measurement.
{"formula": "PuCl2F2", "space_group": "Cmmm", "property": "effective masses", "method": {"name": "r²SCAN+rVV10 without spin–orbit coupling or phonons, as the bare bands' conductivity masses, averaged over each edge's carriers at 300 K", "program": "The DFT code and BoltzTraP2 26.3.1"}, "notes": ["A carrier's mass is the harmonic mean over directions.", "The distance to the next band is the least at one k-point, among the states within 0.1 eV of the edge.", "A density-of-states mass is that of one band with both spins which would hold as many carriers.", "The moments are held in their order, which a real crystal may have lost at 300 K. Another order, even of nearly the same energy, can halve or double a heavy mass.", "In reality an actinide's 5f bands are much changed by spin–orbit coupling and by correlation, which are left out, so the figures for any edge that is made of them are only a rough guide.", "Coordinates of k are in the reciprocal axes of the conventional cell.", "The remaining notes are on the crystal's structure and ground state.", "A partly filled 5f shell has several states in r²SCAN, and a calculation can end in one that is up to 0.1 eV per atom above the lowest, with another gap and another ranking of the magnetic orders.", "r²SCAN puts the filled 5f levels of plutonium too high and the empty ones too low, so the real gap may be much wider than r²SCAN's, as it was by 1.5 to 2 eV in our tests of three dioxides.", "With spin–orbit coupling a gap in r²SCAN+rVV10 is usually too narrow, so it needn't be nearer the real one than the gap without.", "r²SCAN+rVV10 can choose the wrong magnetic order, or give one to a crystal that really has none."], "caution": "Some of these results are doubtful; see the notes after them.", "values": {"electron_mass_mₑ": 15, "electron_masses_by_direction_mₑ": {"along c": 7.0, "along a": 28, "along b": 39}, "electron_density_of_states_mass_mₑ": 18, "effective_density_of_conduction_states_at_300_K_per_cm3": 1.9e+21, "conduction_bottom_at": "zone-boundary point k = (0, 0, 0.5)", "distance_to_the_next_conduction_band_of_its_spin_eV": 0.0, "distance_to_the_conduction_bottom_of_the_other_spin_eV": 1.16, "hole_mass_mₑ": 14, "hole_masses_by_direction_mₑ": {"along b": 9.4, "along c": 16, "along a": 21}, "hole_density_of_states_mass_mₑ": 8.2, "effective_density_of_valence_states_at_300_K_per_cm3": 5.8e+20, "valence_top_at": "Γ", "distance_to_the_next_valence_band_of_its_spin_eV": 0.03, "distance_to_the_valence_top_of_the_other_spin_eV": 1.03}, "structure": {"cell": {"a": 6.686, "b": 7.609, "c": 4.234}, "sites": [["Pu", "2a", 0, 0, 0], ["Cl", "4h", 0.2481, 0, 0.5], ["F", "4i", 0, 0.267, 0]], "relaxed_in": "r²SCAN+rVV10", "starting_structure": "a calculated one from the Alexandria database"}, "ground_state": {"method": "r²SCAN+rVV10", "program": "dft", "energy_above_hull_meV_per_atom": 150, "magnetic_order": "ferromagnetic", "kind_of_order_is_decided_in_this_method": false}, "notes_on_the_results": {"notes": ["HSE06 puts the conduction bottom at zone-boundary point k = (0.5, 0.5, 0.5), so the electrons' masses may differ from these.", "HSE06 puts the valence top at zone-boundary point k = (0, 1, 0.5), so the holes' masses may differ from these.", "The gap of these bands, 1.40 eV, is well under HSE06's, 2.97, so their edges may be other states than the real ones, or have other shapes.", "The remaining notes are on the crystal's structure and ground state.", "The crystal's relaxation began in space group C2/m with 5 atoms in the primitive cell, and ended within 0.03 Å of the higher symmetry of space group Cmmm.", "The ground state's moments on plutonium are the spins alone, without the orbital moments that spin–orbit coupling brings. The real moments on plutonium, and their order, may be quite different, or they may vanish.", "The magnetic order is undecided, since the lowest states are too close to rank with confidence.", "The gap depends on the order: in r²SCAN+rVV10 and on the same k-points, another state, with opposed spins and no net moment, has a gap that is 0.06 eV wider."], "on_the_method": {"known_error": "We have no test on magnets or on bands as narrow as its electrons' and holes', whose masses depend strongly on the functional, and whose real carriers often hop as small polarons."}}, "run_times": {"this_property": ["r²SCAN+rVV10 single point with band energies, 5 runs (5 atoms, 360 k-points, spin-polarised): from 18 s (bands at 96 k-points) to 32 s (bands at 292 k-points) on 16 vCPUs (Intel Xeon), summing to 2.1 min.", "r²SCAN+rVV10 single point with band energies (5 atoms, 360 k-points, bands at 1 k-point, spin-polarised): 57 s on 4 vCPUs (Intel Xeon).", "BoltzTraP2, band interpolation and Boltzmann transport (5 atoms, 7 bands, 425 irreducible k-points): 10 s on 4 vCPUs (AMD EPYC).", "Together these used 39 vCPU-minutes."]}}